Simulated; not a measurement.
{"material": "amorphous Ba₂Nb₂O₇ on GaN", "family": "amorphous insulators on GaN and silicon carbide", "design": {"channel": "GaN", "host": "Ba", "guest": "Nb", "share": 0.5, "nitrogen": 0}, "what": "one periodic stack of amorphous Ba₂Nb₂O₇ and GaN(0001), with two interfaces", "formula": "Ba18Ga120Nb18H18N120O72", "method": "Quenched from the melt with the learned potential PET-MAD, and partly relaxed in r²SCAN with the channel's inner planes held. The barriers use this stack's line-up, HSE06 edges for the channel, and dielectric-dependent PBE0 edges for the vibrating glass. The channel is two mirrored halves, whose backs are capped with hydrogen and face each other across a gap.", "check_against_measurements": {"summary": "Barriers for holes were compared with 18 photoemission values from three groups, mostly of simple oxides on GaN. A change of insulator within one group's values was 0.63 eV off, against 1.03 eV for predicting no change, but among the metal oxides alone it was hardly better than predicting no change. Barriers for electrons failed the same check (1.6 eV off, no better than no change), and oxynitrides, the interface's own dipole and the other properties are unchecked.", "properties": {"barrier for holes": {"bar": "missed, with an error in a change of 0.63 eV, where 0.5 was allowed and predicting no change gives 1.03", "least_change_taken_as_resolved": "0.65 eV"}}, "failed": {"barrier for electrons": "an error in a change of 1.63 eV, against a bar of 0.50 and 1.60 for predicting no change"}}, "known_limit": "Against 12 measured cases on GaN and SiC, ten of this method's conduction edges were within about 0.8 eV, as often high as low. MgO's was about 3 eV too low, and that of an oxide of Al and Ti 1.5 eV too high. So a change in the barrier for electrons between insulators was no better than predicting none.", "caveats": ["By our own rule, a cell is partly crystallised if its cations' strongest Bragg peak is over half a perfect crystal's. Glassy ones have 0.15 to 0.4 of it, and some lie between.", "The hybrid's gaps of these glasses can miss those of real films by about 2 eV either way. Silica's is 9.9 eV against a measured 8.9 (Afanas'ev and Stesmans, 2000), and MgO's barriers on GaN are 2.3 eV for holes and 0.1 for electrons, against a measured 1.2 and 2.8 (Supardan and colleagues, 2019)."], "quench_ps": 13.8, "partly_crystallised": false, "strongest_bragg_peak_of_the_cations": 0.257, "barriers_ev": {"electrons": 1.708, "holes": 1.13}, "r2scan_gap_at_one_k_point_ev": 2.42, "largest_force_left_ev_angstrom": 0.364, "structure_from_learned_potential": {"lattice_angstrom": [[9.567, 5.524, 0.0], [-9.567, 5.524, 0.0], [0.0, 0.0, 50.512]], "sites_fractional": [["Ga", 0.0083, 0.5045, 0.556], ["Ga", 0.1697, 0.831, 0.5543], ["Ga", 0.9843, 0.9798, 0.5502], ["Ga", 0.1646, 0.3331, 0.5584], ["Ga", 0.3423, 0.6685, 0.5553], ["Ga", 0.3241, 0.1522, 0.5584], ["Ga", 0.4928, 0.4925, 0.547], ["Ga", 0.6865, 0.836, 0.5552], ["Ga", 0.4994, 0.9995, 0.558], ["Ga", 0.6674, 0.3403, 0.5593], ["Ga", 0.8358, 0.6821, 0.5539], ["Ga", 0.8342, 0.1661, 0.5571], ["N", 0.1757, 0.6678, 0.5422], ["N", 0.3356, 0.9988, 0.5423], ["N", 0.1587, 0.1579, 0.545], ["N", 0.3282, 0.4955, 0.5416], ["N", 0.5129, 0.8365, 0.5448], ["N", 0.4921, 0.3239, 0.5441], ["N", 0.6596, 0.6588, 0.5412], ["N", 0.8332, 0.0049, 0.5402], ["N", 0.6667, 0.1716, 0.545], ["N", 0.8373, 0.5086, 0.5453], ["N", 0.006, 0.8288, 0.5394], ["N", 0.0001, 0.3338, 0.5436], ["Ga", 0.1674, 0.6668, 0.504], ["Ga", 0.3339, 0.0001, 0.5043], ["Ga", 0.167, 0.1669, 0.5051], ["Ga", 0.33, 0.4994, 0.503], ["Ga", 0.502, 0.8349, 0.5051], ["Ga", 0.4994, 0.3287, 0.504], ["Ga", 0.6673, 0.6676, 0.5025], ["Ga", 0.8326, 0.0016, 0.5026], ["Ga", 0.6666, 0.1669, 0.5057], ["Ga", 0.834, 0.5005, 0.5053], ["Ga", 0.0015, 0.8325, 0.502], ["Ga", 0.9997, 0.3328, 0.5049], ["N", 0.0, 0.5, 0.4914], ["N", 0.1667, 0.8333, 0.4914], ["N", 0.0, 0.0, 0.4914], ["N", 0.1667, 0.3333, 0.4914], ["N", 0.3333, 0.6667, 0.4914], ["N", 0.3333, 0.1667, 0.4914], ["N", 0.5, 0.5, 0.4914], ["N", 0.6667, 0.8333, 0.4914], ["N", 0.5, 0.0, 0.4914], ["N", 0.6667, 0.3333, 0.4914], ["N", 0.8333, 0.6667, 0.4914], ["N", 0.8333, 0.1667, 0.4914], ["Ga", 0.0, 0.5, 0.4526], ["Ga", 0.1667, 0.8333, 0.4526], ["Ga", 0.0, 0.0, 0.4526], ["Ga", 0.1667, 0.3333, 0.4526], ["Ga", 0.3333, 0.6667, 0.4526], ["Ga", 0.3333, 0.1667, 0.4526], ["Ga", 0.5, 0.5, 0.4526], ["Ga", 0.6667, 0.8333, 0.4526], ["Ga", 0.5, 0.0, 0.4526], ["Ga", 0.6667, 0.3333, 0.4526], ["Ga", 0.8333, 0.6667, 0.4526], ["Ga", 0.8333, 0.1667, 0.4526], ["N", 0.1667, 0.6667, 0.44], ["N", 0.3333, 1.0, 0.44], ["N", 0.1667, 0.1667, 0.44], ["N", 0.3333, 0.5, 0.44], ["N", 0.5, 0.8333, 0.44], ["N", 0.5, 0.3333, 0.44], ["N", 0.6667, 0.6667, 0.44], ["N", 0.8333, 1.0, 0.44], ["N", 0.6667, 0.1667, 0.44], ["N", 0.8333, 0.5, 0.44], ["N", 0.0, 0.8333, 0.44], ["N", 1.0, 0.3333, 0.44], ["Ga", 0.1667, 0.6667, 0.4012], ["Ga", 0.3333, 1.0, 0.4012], ["Ga", 0.1667, 0.1667, 0.4012], ["Ga", 0.3333, 0.5, 0.4012], ["Ga", 0.5, 0.8333, 0.4012], ["Ga", 0.5, 0.3333, 0.4012], ["Ga", 0.6667, 0.6667, 0.4012], ["Ga", 0.8333, 1.0, 0.4012], ["Ga", 0.6667, 0.1667, 0.4012], ["Ga", 0.8333, 0.5, 0.4012], ["Ga", 0.0, 0.8333, 0.4012], ["Ga", 1.0, 0.3333, 0.4012], ["N", 0.0, 0.5, 0.3885], ["N", 0.1667, 0.8333, 0.3885], ["N", 0.0, 0.0, 0.3885], ["N", 0.1667, 0.3333, 0.3885], ["N", 0.3333, 0.6667, 0.3885], ["N", 0.3333, 0.1667, 0.3885], ["N", 0.5, 0.5, 0.3885], ["N", 0.6667, 0.8333, 0.3885], ["N", 0.5, 0.0, 0.3885], ["N", 0.6667, 0.3333, 0.3885], ["N", 0.8333, 0.6667, 0.3885], ["N", 0.8333, 0.1667, 0.3885], ["Ga", 0.0, 0.5, 0.3498], ["Ga", 0.1667, 0.8333, 0.3498], ["Ga", 0.0, 0.0, 0.3498], ["Ga", 0.1667, 0.3333, 0.3498], ["Ga", 0.3333, 0.6667, 0.3498], ["Ga", 0.3333, 0.1667, 0.3498], ["Ga", 0.5, 0.5, 0.3498], ["Ga", 0.6667, 0.8333, 0.3498], ["Ga", 0.5, 0.0, 0.3498], ["Ga", 0.6667, 0.3333, 0.3498], ["Ga", 0.8333, 0.6667, 0.3498], ["Ga", 0.8333, 0.1667, 0.3498], ["N", 0.1667, 0.6667, 0.3371], ["N", 0.3333, 1.0, 0.3371], ["N", 0.1667, 0.1667, 0.3371], ["N", 0.3333, 0.5, 0.3371], ["N", 0.5, 0.8333, 0.3371], ["N", 0.5, 0.3333, 0.3371], ["N", 0.6667, 0.6667, 0.3371], ["N", 0.8333, 1.0, 0.3371], ["N", 0.6667, 0.1667, 0.3371], ["N", 0.8333, 0.5, 0.3371], ["N", 0.0, 0.8333, 0.3371], ["N", 1.0, 0.3333, 0.3371], ["H", 0.3333, 1.0, 0.3169], ["H", 0.1667, 0.1667, 0.3169], ["H", 0.3333, 0.5, 0.3169], ["H", 0.5, 0.8333, 0.3169], ["H", 0.6667, 0.6667, 0.3169], ["H", 0.6667, 0.1667, 0.3169], ["H", 0.8333, 0.5, 0.3169], ["H", 0.0, 0.8333, 0.3169], ["H", 1.0, 0.3333, 0.3169], ["Ga", 0.9996, 0.5039, 0.9995], ["Ga", 0.1681, 0.838, 0.0009], ["Ga", 0.0113, 0.0115, 0.9983], ["Ga", 0.1661, 0.3426, 0.0014], ["Ga", 0.3303, 0.6668, 0.9997], ["Ga", 0.341, 0.1669, 0.0028], ["Ga", 0.4902, 0.4891, 0.9986], ["Ga", 0.6679, 0.8303, 0.9994], ["Ga", 0.5, 0.0021, 0.0016], ["Ga", 0.6712, 0.3384, 0.0002], ["Ga", 0.8351, 0.6697, 0.0011], ["Ga", 0.8369, 0.1701, 0.0008], ["N", 0.1655, 0.6691, 0.0129], ["N", 0.3349, 0.9986, 0.0142], ["N", 0.1737, 0.1755, 0.0131], ["N", 0.3342, 0.5052, 0.0134], ["N", 0.5016, 0.8335, 0.0118], ["N", 0.5055, 0.335, 0.0137], ["N", 0.6607, 0.6616, 0.0113], ["N", 0.8366, 0.9997, 0.0115], ["N", 0.6687, 0.1695, 0.0128], ["N", 0.8358, 0.5035, 0.0135], ["N", 0.0025, 0.841, 0.0123], ["N", 0.9979, 0.3376, 0.013], ["Ga", 0.1664, 0.6666, 0.0513], ["Ga", 0.3334, 0.9995, 0.0523], ["Ga", 0.1671, 0.1676, 0.0515], ["Ga", 0.334, 0.5009, 0.0515], ["Ga", 0.5001, 0.8327, 0.0511], ["Ga", 0.5014, 0.3344, 0.0518], ["Ga", 0.6651, 0.6654, 0.0508], ["Ga", 0.8342, 0.9996, 0.0508], ["Ga", 0.6671, 0.1676, 0.0515], ["Ga", 0.834, 0.5002, 0.0516], ["Ga", 0.0006, 0.8349, 0.0512], ["Ga", 0.9998, 0.3343, 0.0516], ["N", 0.0, 0.5, 0.0641], ["N", 0.1667, 0.8333, 0.0641], ["N", 0.0, 0.0, 0.0641], ["N", 0.1667, 0.3333, 0.0641], ["N", 0.3333, 0.6667, 0.0641], ["N", 0.3333, 0.1667, 0.0641], ["N", 0.5, 0.5, 0.0641], ["N", 0.6667, 0.8333, 0.0641], ["N", 0.5, 0.0, 0.0641], ["N", 0.6667, 0.3333, 0.0641], ["N", 0.8333, 0.6667, 0.0641], ["N", 0.8333, 0.1667, 0.0641], ["Ga", 0.0, 0.5, 0.1028], ["Ga", 0.1667, 0.8333, 0.1028], ["Ga", 0.0, 0.0, 0.1028], ["Ga", 0.1667, 0.3333, 0.1028], ["Ga", 0.3333, 0.6667, 0.1028], ["Ga", 0.3333, 0.1667, 0.1028], ["Ga", 0.5, 0.5, 0.1028], ["Ga", 0.6667, 0.8333, 0.1028], ["Ga", 0.5, 0.0, 0.1028], ["Ga", 0.6667, 0.3333, 0.1028], ["Ga", 0.8333, 0.6667, 0.1028], ["Ga", 0.8333, 0.1667, 0.1028], ["N", 0.1667, 0.6667, 0.1155], ["N", 0.3333, 1.0, 0.1155], ["N", 0.1667, 0.1667, 0.1155], ["N", 0.3333, 0.5, 0.1155], ["N", 0.5, 0.8333, 0.1155], ["N", 0.5, 0.3333, 0.1155], ["N", 0.6667, 0.6667, 0.1155], ["N", 0.8333, 1.0, 0.1155], ["N", 0.6667, 0.1667, 0.1155], ["N", 0.8333, 0.5, 0.1155], ["N", 0.0, 0.8333, 0.1155], ["N", 1.0, 0.3333, 0.1155], ["Ga", 0.1667, 0.6667, 0.1543], ["Ga", 0.3333, 1.0, 0.1543], ["Ga", 0.1667, 0.1667, 0.1543], ["Ga", 0.3333, 0.5, 0.1543], ["Ga", 0.5, 0.8333, 0.1543], ["Ga", 0.5, 0.3333, 0.1543], ["Ga", 0.6667, 0.6667, 0.1543], ["Ga", 0.8333, 1.0, 0.1543], ["Ga", 0.6667, 0.1667, 0.1543], ["Ga", 0.8333, 0.5, 0.1543], ["Ga", 0.0, 0.8333, 0.1543], ["Ga", 1.0, 0.3333, 0.1543], ["N", 0.0, 0.5, 0.1669], ["N", 0.1667, 0.8333, 0.1669], ["N", 0.0, 0.0, 0.1669], ["N", 0.1667, 0.3333, 0.1669], ["N", 0.3333, 0.6667, 0.1669], ["N", 0.3333, 0.1667, 0.1669], ["N", 0.5, 0.5, 0.1669], ["N", 0.6667, 0.8333, 0.1669], ["N", 0.5, 0.0, 0.1669], ["N", 0.6667, 0.3333, 0.1669], ["N", 0.8333, 0.6667, 0.1669], ["N", 0.8333, 0.1667, 0.1669], ["Ga", 0.0, 0.5, 0.2057], ["Ga", 0.1667, 0.8333, 0.2057], ["Ga", 0.0, 0.0, 0.2057], ["Ga", 0.1667, 0.3333, 0.2057], ["Ga", 0.3333, 0.6667, 0.2057], ["Ga", 0.3333, 0.1667, 0.2057], ["Ga", 0.5, 0.5, 0.2057], ["Ga", 0.6667, 0.8333, 0.2057], ["Ga", 0.5, 0.0, 0.2057], ["Ga", 0.6667, 0.3333, 0.2057], ["Ga", 0.8333, 0.6667, 0.2057], ["Ga", 0.8333, 0.1667, 0.2057], ["N", 0.1667, 0.6667, 0.2183], ["N", 0.3333, 1.0, 0.2183], ["N", 0.1667, 0.1667, 0.2183], ["N", 0.3333, 0.5, 0.2183], ["N", 0.5, 0.8333, 0.2183], ["N", 0.5, 0.3333, 0.2183], ["N", 0.6667, 0.6667, 0.2183], ["N", 0.8333, 1.0, 0.2183], ["N", 0.6667, 0.1667, 0.2183], ["N", 0.8333, 0.5, 0.2183], ["N", 0.0, 0.8333, 0.2183], ["N", 1.0, 0.3333, 0.2183], ["H", 0.3333, 1.0, 0.2385], ["H", 0.1667, 0.1667, 0.2385], ["H", 0.3333, 0.5, 0.2385], ["H", 0.5, 0.8333, 0.2385], ["H", 0.6667, 0.6667, 0.2385], ["H", 0.6667, 0.1667, 0.2385], ["H", 0.8333, 0.5, 0.2385], ["H", 0.0, 0.8333, 0.2385], ["H", 1.0, 0.3333, 0.2385], ["O", 0.9256, 0.3185, 0.7388], ["Ba", 0.3974, 0.2473, 0.8401], ["Ba", 0.4584, 0.5989, 0.9295], ["O", 0.998, 0.5272, 0.9625], ["O", 0.5807, 0.3155, 0.8765], ["O", 0.6598, 0.3682, 0.5945], ["O", 0.2906, 0.9851, 0.8401], ["O", 0.8205, 0.6058, 0.8664], ["Nb", 0.8459, 0.1821, 0.7132], ["Nb", 0.6686, 0.0076, 0.9496], ["O", 0.7705, 0.7733, 0.7603], ["O", 0.8436, 0.6724, 0.9653], ["O", 0.0516, 0.5259, 0.5916], ["O", 0.2295, 0.0758, 0.7122], ["Nb", 0.9847, 0.0582, 0.8541], ["Nb", 0.2401, 0.2389, 0.9533], ["O", 0.6405, 0.7489, 0.8009], ["Ba", 0.9354, 0.6444, 0.6237], ["O", 0.2571, 0.2196, 0.7564], ["O", 0.8317, 0.1267, 0.5918], ["O", 0.6522, 0.0863, 0.7181], ["Ba", 0.5821, 0.8235, 0.7334], ["O", 0.2483, 0.9473, 0.7641], ["O", 0.0169, 0.9586, 0.88], ["Ba", 0.367, 0.3834, 0.7157], ["O", 0.8059, 0.5512, 0.7219], ["O", 0.7773, 0.4097, 0.9115], ["O", 0.4272, 0.8637, 0.7823], ["O", 0.8946, 0.2756, 0.6801], ["O", 0.1918, 0.8503, 0.9641], ["Ba", 0.1446, 0.3068, 0.7887], ["O", 0.0115, 0.0071, 0.7752], ["Nb", 0.7052, 0.5561, 0.6813], ["O", 0.2834, 0.2581, 0.919], ["O", 0.301, 0.7536, 0.7319], ["O", 0.0587, 0.5569, 0.8539], ["O", 0.534, 0.5499, 0.8818], ["Ba", 0.5069, 0.1864, 0.9255], ["O", 0.4268, 0.0632, 0.6426], ["O", 0.0715, 0.1832, 0.6554], ["O", 0.0613, 0.0564, 0.9625], ["O", 0.0045, 0.6748, 0.9236], ["Ba", 0.0366, 0.0882, 0.609], ["Ba", 0.8295, 0.3241, 0.862], ["O", 0.3006, 0.6582, 0.9634], ["Ba", 0.4403, 0.381, 0.6202], ["O", 0.9052, 0.6536, 0.6751], ["Ba", 0.9159, 0.8668, 0.9286], ["Nb", 0.5916, 0.5796, 0.7824], ["O", 0.1348, 0.936, 0.6365], ["O", 0.1555, 0.3412, 0.965], ["O", 0.8982, 0.1427, 0.8687], ["Nb", 0.6746, 0.5051, 0.8877], ["Nb", 0.2492, 0.7487, 0.7671], ["O", 0.3035, 0.1264, 0.5954], ["Ba", 0.4535, 0.0971, 0.6925], ["Ba", 0.0027, 0.9361, 0.6829], ["O", 0.7071, 0.5885, 0.9234], ["Nb", 0.0943, 0.3575, 0.6623], ["O", 0.7346, 0.5329, 0.7759], ["Ba", 0.496, 0.673, 0.8432], ["Ba", 0.0523, 0.5679, 0.7086], ["O", 0.3477, 0.1586, 0.9664], ["Nb", 0.8303, 0.5213, 0.9424], ["Nb", 0.1177, 0.5573, 0.8197], ["O", 0.6681, 0.5478, 0.6453], ["O", 0.0272, 0.456, 0.6414], ["O", 0.2681, 0.4775, 0.6415], ["O", 0.6451, 0.6672, 0.6966], ["O", 0.1975, 0.7536, 0.81], ["O", 0.3568, 0.6423, 0.5909], ["O", 0.4843, 0.5609, 0.7536], ["O", 0.5305, 0.1391, 0.8103], ["O", 0.7707, 0.0389, 0.7778], ["Nb", 0.8264, 0.9212, 0.7886], ["O", 0.1916, 0.3464, 0.5938], ["O", 0.8686, 0.9398, 0.8257], ["Nb", 0.174, 0.7029, 0.9439], ["O", 0.1418, 0.8357, 0.5893], ["O", 0.198, 0.5684, 0.7766], ["O", 0.6662, 0.8391, 0.9607], ["O", 0.488, 0.8947, 0.8411], ["Nb", 0.4045, 0.9507, 0.8178], ["Nb", 0.876, 0.6764, 0.7486], ["O", 0.1768, 0.4261, 0.6946], ["O", 0.6972, 0.3663, 0.9638], ["O", 0.8257, 0.1569, 0.964], ["O", 0.2501, 0.5097, 0.826], ["O", 0.8364, 0.8289, 0.5773], ["O", 0.4274, 0.4286, 0.9647], ["O", 0.2381, 0.7395, 0.628], ["O", 0.9976, 0.851, 0.7313], ["O", 0.5676, 0.3659, 0.69], ["O", 0.4774, 0.4578, 0.8073], ["Ba", 0.742, 0.2791, 0.7773], ["O", 0.9536, 0.3922, 0.809], ["Nb", 0.1624, 0.0301, 0.7479], ["Nb", 0.2891, 0.9581, 0.6164], ["Nb", 0.2065, 0.5688, 0.615], ["O", 0.1398, 0.1896, 0.8366], ["O", 0.4579, 0.9873, 0.5932], ["O", 0.8943, 0.0475, 0.7147], ["O", 0.657, 0.0313, 0.9152], ["Ba", 0.1201, 0.7874, 0.8731], ["Ba", 0.686, 0.1862, 0.6206], ["O", 0.2778, 0.7573, 0.9141], ["O", 0.5163, 0.0125, 0.9644], ["O", 0.0289, 0.6627, 0.7594]]}, "structure_after_r2scan": {"lattice_angstrom": [[9.567, 5.524, 0.0], [-9.567, 5.524, 0.0], [0.0, 0.0, 50.512]], "sites_fractional": [["Ga", 0.0073, 0.5028, 0.5564], ["Ga", 0.1673, 0.8297, 0.5541], ["Ga", 0.9839, 0.9796, 0.5501], ["Ga", 0.1625, 0.3308, 0.5589], ["Ga", 0.3403, 0.6662, 0.5555], ["Ga", 0.3214, 0.15, 0.5583], ["Ga", 0.4921, 0.4914, 0.5481], ["Ga", 0.685, 0.8346, 0.5554], ["Ga", 0.4961, 0.9957, 0.5581], ["Ga", 0.6665, 0.3369, 0.5599], ["Ga", 0.8348, 0.6813, 0.5542], ["Ga", 0.8327, 0.1634, 0.5571], ["N", 0.1742, 0.6665, 0.5424], ["N", 0.3337, 0.9968, 0.5423], ["N", 0.1576, 0.1573, 0.5448], ["N", 0.3271, 0.4935, 0.542], ["N", 0.5108, 0.8339, 0.5448], ["N", 0.4917, 0.3227, 0.5445], ["N", 0.6587, 0.6576, 0.5413], ["N", 0.8317, 0.0024, 0.54], ["N", 0.6645, 0.168, 0.5451], ["N", 0.8363, 0.5071, 0.5456], ["N", 0.0041, 0.8277, 0.5392], ["N", 0.9986, 0.3325, 0.5437], ["Ga", 0.1673, 0.6665, 0.5042], ["Ga", 0.3338, 0.9999, 0.5044], ["Ga", 0.1667, 0.1669, 0.5052], ["Ga", 0.33, 0.4991, 0.5035], ["Ga", 0.5019, 0.8346, 0.5053], ["Ga", 0.4993, 0.3288, 0.5045], ["Ga", 0.6669, 0.6672, 0.5028], ["Ga", 0.8324, 0.0014, 0.5026], ["Ga", 0.6662, 0.1665, 0.5059], ["Ga", 0.834, 0.5006, 0.5056], ["Ga", 0.0012, 0.8325, 0.502], ["Ga", 0.9996, 0.3327, 0.5051], ["N", 0.0, 0.5, 0.4914], ["N", 0.1667, 0.8333, 0.4914], ["N", 0.0, 0.0, 0.4914], ["N", 0.1667, 0.3333, 0.4914], ["N", 0.3333, 0.6667, 0.4914], ["N", 0.3333, 0.1667, 0.4914], ["N", 0.5, 0.5, 0.4914], ["N", 0.6667, 0.8333, 0.4914], ["N", 0.5, 0.0, 0.4914], ["N", 0.6667, 0.3333, 0.4914], ["N", 0.8333, 0.6667, 0.4914], ["N", 0.8333, 0.1667, 0.4914], ["Ga", 0.0, 0.5, 0.4526], ["Ga", 0.1667, 0.8333, 0.4526], ["Ga", 0.0, 0.0, 0.4526], ["Ga", 0.1667, 0.3333, 0.4526], ["Ga", 0.3333, 0.6667, 0.4526], ["Ga", 0.3333, 0.1667, 0.4526], ["Ga", 0.5, 0.5, 0.4526], ["Ga", 0.6667, 0.8333, 0.4526], ["Ga", 0.5, 0.0, 0.4526], ["Ga", 0.6667, 0.3333, 0.4526], ["Ga", 0.8333, 0.6667, 0.4526], ["Ga", 0.8333, 0.1667, 0.4526], ["N", 0.1667, 0.6667, 0.44], ["N", 0.3333, 1.0, 0.44], ["N", 0.1667, 0.1667, 0.44], ["N", 0.3333, 0.5, 0.44], ["N", 0.5, 0.8333, 0.44], ["N", 0.5, 0.3333, 0.44], ["N", 0.6667, 0.6667, 0.44], ["N", 0.8333, 1.0, 0.44], ["N", 0.6667, 0.1667, 0.44], ["N", 0.8333, 0.5, 0.44], ["N", 0.0, 0.8333, 0.44], ["N", 1.0, 0.3333, 0.44], ["Ga", 0.1667, 0.6667, 0.4012], ["Ga", 0.3333, 1.0, 0.4012], ["Ga", 0.1667, 0.1667, 0.4012], ["Ga", 0.3333, 0.5, 0.4012], ["Ga", 0.5, 0.8333, 0.4012], ["Ga", 0.5, 0.3333, 0.4012], ["Ga", 0.6667, 0.6667, 0.4012], ["Ga", 0.8333, 1.0, 0.4012], ["Ga", 0.6667, 0.1667, 0.4012], ["Ga", 0.8333, 0.5, 0.4012], ["Ga", 0.0, 0.8333, 0.4012], ["Ga", 1.0, 0.3333, 0.4012], ["N", 0.0, 0.5, 0.3885], ["N", 0.1667, 0.8333, 0.3885], ["N", 0.0, 0.0, 0.3885], ["N", 0.1667, 0.3333, 0.3885], ["N", 0.3333, 0.6667, 0.3885], ["N", 0.3333, 0.1667, 0.3885], ["N", 0.5, 0.5, 0.3885], ["N", 0.6667, 0.8333, 0.3885], ["N", 0.5, 0.0, 0.3885], ["N", 0.6667, 0.3333, 0.3885], ["N", 0.8333, 0.6667, 0.3885], ["N", 0.8333, 0.1667, 0.3885], ["Ga", 0.0, 0.5, 0.3498], ["Ga", 0.1667, 0.8333, 0.3498], ["Ga", 0.0, 0.0, 0.3498], ["Ga", 0.1667, 0.3333, 0.3498], ["Ga", 0.3333, 0.6667, 0.3498], ["Ga", 0.3333, 0.1667, 0.3498], ["Ga", 0.5, 0.5, 0.3498], ["Ga", 0.6667, 0.8333, 0.3498], ["Ga", 0.5, 0.0, 0.3498], ["Ga", 0.6667, 0.3333, 0.3498], ["Ga", 0.8333, 0.6667, 0.3498], ["Ga", 0.8333, 0.1667, 0.3498], ["N", 0.1667, 0.6667, 0.3371], ["N", 0.3333, 1.0, 0.3371], ["N", 0.1667, 0.1667, 0.3371], ["N", 0.3333, 0.5, 0.3371], ["N", 0.5, 0.8333, 0.3371], ["N", 0.5, 0.3333, 0.3371], ["N", 0.6667, 0.6667, 0.3371], ["N", 0.8333, 1.0, 0.3371], ["N", 0.6667, 0.1667, 0.3371], ["N", 0.8333, 0.5, 0.3371], ["N", 0.0, 0.8333, 0.3371], ["N", 1.0, 0.3333, 0.3371], ["H", 0.3333, 1.0, 0.3169], ["H", 0.1667, 0.1667, 0.3169], ["H", 0.3333, 0.5, 0.3169], ["H", 0.5, 0.8333, 0.3169], ["H", 0.6667, 0.6667, 0.3169], ["H", 0.6667, 0.1667, 0.3169], ["H", 0.8333, 0.5, 0.3169], ["H", 0.0, 0.8333, 0.3169], ["H", 1.0, 0.3333, 0.3169], ["Ga", 0.9992, 0.5042, 0.9996], ["Ga", 0.1686, 0.8378, 0.9998], ["Ga", 0.0101, 0.0111, 0.9981], ["Ga", 0.1656, 0.3435, 0.0014], ["Ga", 0.3301, 0.667, 0.0002], ["Ga", 0.3403, 0.1673, 0.0028], ["Ga", 0.4889, 0.4889, 0.9983], ["Ga", 0.6672, 0.8321, 0.9984], ["Ga", 0.5006, 0.0033, 0.0013], ["Ga", 0.6714, 0.3395, 0.0001], ["Ga", 0.8347, 0.6702, 0.0005], ["Ga", 0.8362, 0.1706, 0.0008], ["N", 0.165, 0.6697, 0.0129], ["N", 0.3345, 0.9985, 0.0138], ["N", 0.1728, 0.1755, 0.013], ["N", 0.334, 0.5051, 0.0135], ["N", 0.5018, 0.8347, 0.0117], ["N", 0.5053, 0.3355, 0.0136], ["N", 0.6604, 0.663, 0.0108], ["N", 0.8361, 0.0001, 0.0113], ["N", 0.6686, 0.1705, 0.0129], ["N", 0.8359, 0.5049, 0.0134], ["N", 0.0031, 0.8411, 0.0119], ["N", 0.9973, 0.338, 0.0131], ["Ga", 0.1662, 0.6669, 0.0513], ["Ga", 0.3332, 0.9991, 0.0521], ["Ga", 0.1669, 0.1676, 0.0514], ["Ga", 0.3339, 0.5008, 0.0516], ["Ga", 0.5003, 0.833, 0.0509], ["Ga", 0.5014, 0.3345, 0.0517], ["Ga", 0.665, 0.6657, 0.0504], ["Ga", 0.834, 0.9994, 0.0507], ["Ga", 0.667, 0.1678, 0.0514], ["Ga", 0.834, 0.5005, 0.0515], ["Ga", 0.0008, 0.8349, 0.0508], ["Ga", 0.9997, 0.3344, 0.0517], ["N", 0.0, 0.5, 0.0641], ["N", 0.1667, 0.8333, 0.0641], ["N", 0.0, 0.0, 0.0641], ["N", 0.1667, 0.3333, 0.0641], ["N", 0.3333, 0.6667, 0.0641], ["N", 0.3333, 0.1667, 0.0641], ["N", 0.5, 0.5, 0.0641], ["N", 0.6667, 0.8333, 0.0641], ["N", 0.5, 0.0, 0.0641], ["N", 0.6667, 0.3333, 0.0641], ["N", 0.8333, 0.6667, 0.0641], ["N", 0.8333, 0.1667, 0.0641], ["Ga", 0.0, 0.5, 0.1028], ["Ga", 0.1667, 0.8333, 0.1028], ["Ga", 0.0, 0.0, 0.1028], ["Ga", 0.1667, 0.3333, 0.1028], ["Ga", 0.3333, 0.6667, 0.1028], ["Ga", 0.3333, 0.1667, 0.1028], ["Ga", 0.5, 0.5, 0.1028], ["Ga", 0.6667, 0.8333, 0.1028], ["Ga", 0.5, 0.0, 0.1028], ["Ga", 0.6667, 0.3333, 0.1028], ["Ga", 0.8333, 0.6667, 0.1028], ["Ga", 0.8333, 0.1667, 0.1028], ["N", 0.1667, 0.6667, 0.1155], ["N", 0.3333, 1.0, 0.1155], ["N", 0.1667, 0.1667, 0.1155], ["N", 0.3333, 0.5, 0.1155], ["N", 0.5, 0.8333, 0.1155], ["N", 0.5, 0.3333, 0.1155], ["N", 0.6667, 0.6667, 0.1155], ["N", 0.8333, 1.0, 0.1155], ["N", 0.6667, 0.1667, 0.1155], ["N", 0.8333, 0.5, 0.1155], ["N", 0.0, 0.8333, 0.1155], ["N", 1.0, 0.3333, 0.1155], ["Ga", 0.1667, 0.6667, 0.1543], ["Ga", 0.3333, 1.0, 0.1543], ["Ga", 0.1667, 0.1667, 0.1543], ["Ga", 0.3333, 0.5, 0.1543], ["Ga", 0.5, 0.8333, 0.1543], ["Ga", 0.5, 0.3333, 0.1543], ["Ga", 0.6667, 0.6667, 0.1543], ["Ga", 0.8333, 1.0, 0.1543], ["Ga", 0.6667, 0.1667, 0.1543], ["Ga", 0.8333, 0.5, 0.1543], ["Ga", 0.0, 0.8333, 0.1543], ["Ga", 1.0, 0.3333, 0.1543], ["N", 0.0, 0.5, 0.1669], ["N", 0.1667, 0.8333, 0.1669], ["N", 0.0, 0.0, 0.1669], ["N", 0.1667, 0.3333, 0.1669], ["N", 0.3333, 0.6667, 0.1669], ["N", 0.3333, 0.1667, 0.1669], ["N", 0.5, 0.5, 0.1669], ["N", 0.6667, 0.8333, 0.1669], ["N", 0.5, 0.0, 0.1669], ["N", 0.6667, 0.3333, 0.1669], ["N", 0.8333, 0.6667, 0.1669], ["N", 0.8333, 0.1667, 0.1669], ["Ga", 0.0, 0.5, 0.2057], ["Ga", 0.1667, 0.8333, 0.2057], ["Ga", 0.0, 0.0, 0.2057], ["Ga", 0.1667, 0.3333, 0.2057], ["Ga", 0.3333, 0.6667, 0.2057], ["Ga", 0.3333, 0.1667, 0.2057], ["Ga", 0.5, 0.5, 0.2057], ["Ga", 0.6667, 0.8333, 0.2057], ["Ga", 0.5, 0.0, 0.2057], ["Ga", 0.6667, 0.3333, 0.2057], ["Ga", 0.8333, 0.6667, 0.2057], ["Ga", 0.8333, 0.1667, 0.2057], ["N", 0.1667, 0.6667, 0.2183], ["N", 0.3333, 1.0, 0.2183], ["N", 0.1667, 0.1667, 0.2183], ["N", 0.3333, 0.5, 0.2183], ["N", 0.5, 0.8333, 0.2183], ["N", 0.5, 0.3333, 0.2183], ["N", 0.6667, 0.6667, 0.2183], ["N", 0.8333, 1.0, 0.2183], ["N", 0.6667, 0.1667, 0.2183], ["N", 0.8333, 0.5, 0.2183], ["N", 0.0, 0.8333, 0.2183], ["N", 1.0, 0.3333, 0.2183], ["H", 0.3333, 1.0, 0.2385], ["H", 0.1667, 0.1667, 0.2385], ["H", 0.3333, 0.5, 0.2385], ["H", 0.5, 0.8333, 0.2385], ["H", 0.6667, 0.6667, 0.2385], ["H", 0.6667, 0.1667, 0.2385], ["H", 0.8333, 0.5, 0.2385], ["H", 0.0, 0.8333, 0.2385], ["H", 1.0, 0.3333, 0.2385], ["O", 0.8594, 0.2812, 0.7307], ["Ba", 0.4, 0.2176, 0.8373], ["Ba", 0.4512, 0.5955, 0.9285], ["O", 0.9961, 0.5232, 0.9626], ["O", 0.5772, 0.3112, 0.8753], ["O", 0.6611, 0.3573, 0.5953], ["O", 0.2253, 0.9554, 0.8281], ["O", 0.8177, 0.6094, 0.8658], ["Nb", 0.804, 0.1425, 0.7057], ["Nb", 0.6697, 0.0156, 0.9484], ["O", 0.7529, 0.7416, 0.7616], ["O", 0.8429, 0.6737, 0.9647], ["O", 0.0491, 0.5211, 0.5921], ["O", 0.2061, 0.0455, 0.7151], ["Nb", 0.9949, 0.0377, 0.8559], ["Nb", 0.2336, 0.2366, 0.9535], ["O", 0.6426, 0.7224, 0.805], ["Ba", 0.925, 0.6289, 0.6236], ["O", 0.2594, 0.1769, 0.7613], ["O", 0.8281, 0.1177, 0.5915], ["O", 0.6093, 0.0379, 0.7068], ["Ba", 0.5649, 0.7971, 0.7316], ["O", 0.2222, 0.8923, 0.7677], ["O", 0.0347, 0.9343, 0.8795], ["Ba", 0.3334, 0.3468, 0.7196], ["O", 0.7657, 0.5261, 0.7202], ["O", 0.7695, 0.4055, 0.9115], ["O", 0.3788, 0.7874, 0.7836], ["O", 0.876, 0.2274, 0.6723], ["O", 0.1918, 0.8441, 0.963], ["Ba", 0.1452, 0.2677, 0.7939], ["O", 0.9946, 0.9808, 0.7738], ["Nb", 0.6835, 0.5487, 0.6795], ["O", 0.2767, 0.2561, 0.9193], ["O", 0.2595, 0.6865, 0.7321], ["O", 0.0175, 0.5058, 0.8557], ["O", 0.5345, 0.5534, 0.8812], ["Ba", 0.505, 0.1969, 0.9266], ["O", 0.4195, 0.0802, 0.6395], ["O", 0.0955, 0.1771, 0.6549], ["O", 0.0564, 0.0536, 0.9622], ["O", 0.0032, 0.667, 0.9232], ["Ba", 0.0288, 0.0746, 0.6092], ["Ba", 0.8119, 0.2712, 0.8703], ["O", 0.2991, 0.6537, 0.9642], ["Ba", 0.4271, 0.3458, 0.6255], ["O", 0.8835, 0.6301, 0.6745], ["Ba", 0.9231, 0.8655, 0.9267], ["Nb", 0.5772, 0.5548, 0.7836], ["O", 0.1293, 0.9179, 0.6377], ["O", 0.15, 0.3396, 0.9652], ["O", 0.9012, 0.1006, 0.8756], ["Nb", 0.672, 0.5034, 0.8863], ["Nb", 0.2026, 0.6746, 0.7666], ["O", 0.291, 0.1143, 0.5945], ["Ba", 0.4212, 0.0836, 0.6885], ["Ba", 0.9788, 0.9111, 0.685], ["O", 0.7084, 0.5884, 0.9223], ["Nb", 0.0939, 0.3421, 0.6612], ["O", 0.7078, 0.4944, 0.7761], ["Ba", 0.4606, 0.6528, 0.8421], ["Ba", 0.0153, 0.5332, 0.7054], ["O", 0.3416, 0.1563, 0.9666], ["Nb", 0.8284, 0.5223, 0.9418], ["Nb", 0.0722, 0.4999, 0.8213], ["O", 0.6573, 0.5484, 0.6433], ["O", 0.0287, 0.4522, 0.6427], ["O", 0.2674, 0.4721, 0.642], ["O", 0.6508, 0.6816, 0.6936], ["O", 0.1331, 0.6861, 0.8084], ["O", 0.351, 0.6371, 0.5908], ["O", 0.4709, 0.5393, 0.7547], ["O", 0.4936, 0.0815, 0.8066], ["O", 0.7384, 0.9941, 0.7764], ["Nb", 0.8112, 0.8945, 0.7891], ["O", 0.1809, 0.3389, 0.5945], ["O", 0.8798, 0.9522, 0.8245], ["Nb", 0.17, 0.6906, 0.9438], ["O", 0.1318, 0.8296, 0.589], ["O", 0.1475, 0.4951, 0.7772], ["O", 0.663, 0.8446, 0.9597], ["O", 0.3853, 0.8377, 0.842], ["Nb", 0.3418, 0.902, 0.812], ["Nb", 0.8483, 0.6385, 0.7482], ["O", 0.1509, 0.3944, 0.6952], ["O", 0.696, 0.3686, 0.9639], ["O", 0.8242, 0.1605, 0.964], ["O", 0.2184, 0.4732, 0.8283], ["O", 0.8355, 0.8283, 0.5776], ["O", 0.4233, 0.4268, 0.9646], ["O", 0.2393, 0.736, 0.6279], ["O", 0.9824, 0.8131, 0.7328], ["O", 0.5265, 0.3607, 0.6858], ["O", 0.4528, 0.4331, 0.8078], ["Ba", 0.726, 0.2403, 0.7772], ["O", 0.9161, 0.3264, 0.812], ["Nb", 0.1494, 0.9905, 0.7512], ["Nb", 0.2795, 0.946, 0.6158], ["Nb", 0.2043, 0.562, 0.6154], ["O", 0.1527, 0.1853, 0.8427], ["O", 0.4491, 0.9739, 0.5931], ["O", 0.854, 0.0131, 0.7137], ["O", 0.6572, 0.0548, 0.9145], ["Ba", 0.1189, 0.7577, 0.8688], ["Ba", 0.6815, 0.1699, 0.6211], ["O", 0.2712, 0.7233, 0.9139], ["O", 0.5189, 0.018, 0.9643], ["O", 0.9913, 0.6032, 0.7572]]}, "definitions": "The barrier for holes is the channel's valence edge less the insulator's, and that for electrons is the insulator's conduction edge less the channel's. By our own rule, the glass's valence edge passes over one filled level for every 20 anions, which in oxides usually puts it 0.2 to 0.7 eV under the highest, and with nitrogen can put it further. Its conduction edge passes over up to as many empty levels that are spread over fewer than ten atoms.", "run_times": ["r²SCAN and HSE06 on the channel's crystal (4 atoms): 11 s on 16 vCPUs (Intel Xeon).", "melt, quench and vibrations of the glass with PET-MAD, 6 runs (99 atoms): 798 to 854 s each on 4 vCPUs (Intel Xeon).", "r²SCAN relaxation of the glass in the DFT code, 6 runs (99 atoms): 223 to 565 s each on 16 vCPUs (AMD EPYC, Intel Xeon).", "levels of the glass in the DFT code, once with HSE06 and twice with dielectric-dependent PBE0, 6 runs (99 atoms): 381 to 558 s each on 16 vCPUs (AMD EPYC, Intel Xeon).", "melt and quench of the insulator on the channel with PET-MAD, 10 runs (276 atoms): 1,013 to 7,109 s each on 16 vCPUs (AMD EPYC).", "r²SCAN relaxation of the stack in the DFT code, 10 runs (366 atoms): 547 to 914 s each on 16 vCPUs (AMD EPYC)."]}